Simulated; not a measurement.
{"formula": "Pd5PtSn2", "space_group": "Pbam", "property": "Bader charges", "method": {"name": "r²SCAN, with Bader's analysis of the density", "program": "our DFT code", "known_error": "In our tests on over 100 crystals, our DFT code's and VASP's mean charges of an element differed by 0.01 e in the median, and by about 0.3 e at most, in perchlorates, where our DFT code's match a calculation with all the electrons."}, "notes": ["A Bader charge is not an oxidation state: in a salt it's usually smaller, and in an alloy it also counts how the atoms share the space.", "Our own script averages the atoms' charges, and gives any maximum of the density on a bond between two like atoms of a non-metal or metalloid to those atoms.", "Electrons between the atoms, as in an electride, count as an atom's unless the density has a maximum there.", "The values leave out spin–orbit coupling."], "structure": {"cell": {"a": 5.667, "b": 11.337, "c": 4.001}, "sites": [["Pd", "2a", 0, 0, 0], ["Pd", "4g", 0.0037, 0.2504, 0], ["Pd", "4h", 0.2466, 0.8741, 0.5], ["Pt", "2c", 0, 0.5, 0], ["Sn", "4h", 0.248, 0.6246, 0.5]], "relaxed_in": "r²SCAN", "starting_structure": "a calculated one from the Alexandria database"}, "values": {"mean_charges_e": {"Pd": -0.25, "Pt": -0.61, "Sn": 0.94}, "mean_basin_volumes_Å3": {"Pd": 16.0, "Pt": 18.5, "Sn": 15.1}}, "ground_state": {"method": "r²SCAN", "program": "our DFT code", "energy_above_hull_meV_per_atom": 0, "magnetic_order": "none"}, "run_times": {"this_property": ["Our DFT code, r²SCAN single point with Bader charges (16 atoms, 324 k-points): 27 s on 16 vCPUs (AMD EPYC)."]}}